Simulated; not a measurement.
{"formula": "La2MoO6", "space_group": "P2_1/c", "property": "infrared spectrum", "method": {"name": "r²SCAN, from the harmonic vibrations at Γ and the Born charges", "program": "dft", "known_error": "In our tests of r²SCAN on 200 measured infrared and Raman lines of 41 crystals, half of the frequencies were within 1.6% and nine in ten within 7%, soft ones worst, but no intensity was compared with a measurement."}, "notes": ["By symmetry, the optical modes are 12Ag + 12Bg, seen in Raman spectra alone; and 14Au + 13Bu, seen in infrared spectra alone.", "Only a few kinds of bond are examined in naming a mode's motion, so it may also stretch others.", "The lines are at their harmonic, transverse frequencies. Stability away from Γ wasn't calculated. Intensities are areas, averaged over directions and for a mole of the formula as it's written. A relative one has the largest as 100, and is null where symmetry forbids the line. Brackets give the direction of the field that is absorbed. Only the main shares of the kinetic energy are given.", "The remaining notes are on the crystal's structure and ground state.", "The gap in r²SCAN is typically 20 to 30% too narrow, by our tests."], "caution": "Some of these results are doubtful; see the notes after them.", "values": {"infrared_active_lines": 27, "strongest_line_cm-1": 331, "its_intensity_km_per_mol": 1661, "total_intensity_km_per_mol": 11039, "highest_polar_longitudinal_frequency_cm-1": 705, "lines": [{"frequency_cm-1": 51, "symmetry": "Au (∥ b)", "relative_intensity": 1, "raman_active": false, "kinetic_energy": "La 69%, Mo 28%"}, {"frequency_cm-1": 67, "symmetry": "Bu (⊥ b)", "relative_intensity": 1, "raman_active": false, "kinetic_energy": "La 70%, Mo 27%"}, {"frequency_cm-1": 72, "symmetry": "Au (∥ b)", "relative_intensity": 0, "raman_active": false, "kinetic_energy": "La 85%"}, {"frequency_cm-1": 97, "symmetry": "Bg", "relative_intensity": null, "raman_active": true, "kinetic_energy": "La 82%, O 18%"}, {"frequency_cm-1": 97, "symmetry": "Ag", "relative_intensity": null, "raman_active": true, "kinetic_energy": "La 84%, O 16%"}, {"frequency_cm-1": 108, "symmetry": "Ag", "relative_intensity": null, "raman_active": true, "kinetic_energy": "La 76%, O 24%"}, {"frequency_cm-1": 116, "symmetry": "Bg", "relative_intensity": null, "raman_active": true, "kinetic_energy": "O 57%, La 43%", "motion": "turns MoO₆ groups"}, {"frequency_cm-1": 125, "symmetry": "Ag", "relative_intensity": null, "raman_active": true, "kinetic_energy": "La 98%"}, {"frequency_cm-1": 140, "symmetry": "Bg", "relative_intensity": null, "raman_active": true, "kinetic_energy": "La 94%"}, {"frequency_cm-1": 141, "symmetry": "Bu (⊥ b)", "relative_intensity": 49, "raman_active": false, "kinetic_energy": "O 48%, La 30%, Mo 22%"}, {"frequency_cm-1": 144, "symmetry": "Au (∥ b)", "relative_intensity": 5, "raman_active": false, "kinetic_energy": "O 55%, Mo 33%", "motion": "shifts MoO₆ groups"}, {"frequency_cm-1": 152, "symmetry": "Bu (⊥ b)", "relative_intensity": 41, "raman_active": false, "kinetic_energy": "O 52%, La 33%", "motion": "shifts MoO₆ groups"}, {"frequency_cm-1": 164, "symmetry": "Au (∥ b)", "relative_intensity": 10, "raman_active": false, "kinetic_energy": "O 47%, Mo 29%, La 24%"}, {"frequency_cm-1": 170, "symmetry": "Bu (⊥ b)", "relative_intensity": 7, "raman_active": false, "kinetic_energy": "Mo 40%, O 33%, La 27%", "motion": "shifts MoO₆ groups"}, {"frequency_cm-1": 179, "symmetry": "Au (∥ b)", "relative_intensity": 37, "raman_active": false, "kinetic_energy": "O 47%, Mo 28%, La 24%", "motion": "shifts MoO₆ groups"}, {"frequency_cm-1": 190, "symmetry": "Ag", "relative_intensity": null, "raman_active": true, "kinetic_energy": "O 68%, La 32%", "motion": "turns MoO₆ groups"}, {"frequency_cm-1": 207, "symmetry": "Bg", "relative_intensity": null, "raman_active": true, "kinetic_energy": "La 61%, O 39%"}, {"frequency_cm-1": 227, "symmetry": "Bg", "relative_intensity": null, "raman_active": true, "kinetic_energy": "O 86%", "motion": "turns MoO₆ groups"}, {"frequency_cm-1": 234, "symmetry": "Au (∥ b)", "relative_intensity": 10, "raman_active": false, "kinetic_energy": "O 70%, Mo 23%", "motion": "bends MoO₆ groups"}, {"frequency_cm-1": 235, "symmetry": "Ag", "relative_intensity": null, "raman_active": true, "kinetic_energy": "O 97%", "motion": "turns MoO₆ groups"}, {"frequency_cm-1": 242, "symmetry": "Au (∥ b)", "relative_intensity": 9, "raman_active": false, "kinetic_energy": "O 87%", "motion": "bends MoO₆ groups"}, {"frequency_cm-1": 252, "symmetry": "Bu (⊥ b)", "relative_intensity": 16, "raman_active": false, "kinetic_energy": "O 92%", "motion": "bends MoO₆ groups"}, {"frequency_cm-1": 267, "symmetry": "Ag", "relative_intensity": null, "raman_active": true, "kinetic_energy": "O 95%", "motion": "turns MoO₆ groups"}, {"frequency_cm-1": 272, "symmetry": "Bg", "relative_intensity": null, "raman_active": true, "kinetic_energy": "O 98%", "motion": "turns MoO₆ groups"}, {"frequency_cm-1": 275, "symmetry": "Bu (⊥ b)", "relative_intensity": 2, "raman_active": false, "kinetic_energy": "O 86%", "motion": "bends MoO₆ groups"}, {"frequency_cm-1": 303, "symmetry": "Au (∥ b)", "relative_intensity": 2, "raman_active": false, "kinetic_energy": "O 86%", "motion": "bends MoO₆ groups"}, {"frequency_cm-1": 318, "symmetry": "Bu (⊥ b)", "relative_intensity": 4, "raman_active": false, "kinetic_energy": "O 68%, Mo 24%", "motion": "bends MoO₆ groups"}, {"frequency_cm-1": 331, "symmetry": "Bu (⊥ b)", "relative_intensity": 100, "raman_active": false, "kinetic_energy": "O 64%, Mo 34%", "motion": "bends MoO₆ groups"}, {"frequency_cm-1": 354, "symmetry": "Au (∥ b)", "relative_intensity": 19, "raman_active": false, "kinetic_energy": "O 54%, Mo 40%", "motion": "bends MoO₆ groups"}, {"frequency_cm-1": 364, "symmetry": "Bu (⊥ b)", "relative_intensity": 63, "raman_active": false, "kinetic_energy": "O 60%, Mo 36%", "motion": "bends MoO₆ groups"}, {"frequency_cm-1": 384, "symmetry": "Au (∥ b)", "relative_intensity": 82, "raman_active": false, "kinetic_energy": "O 68%, Mo 29%", "motion": "bends MoO₆ groups"}, {"frequency_cm-1": 401, "symmetry": "Ag", "relative_intensity": null, "raman_active": true, "kinetic_energy": "O 100%", "motion": "bends MoO₆ groups"}, {"frequency_cm-1": 414, "symmetry": "Bg", "relative_intensity": null, "raman_active": true, "kinetic_energy": "O 99%", "motion": "bends MoO₆ groups"}, {"frequency_cm-1": 430, "symmetry": "Au (∥ b)", "relative_intensity": 0, "raman_active": false, "kinetic_energy": "O 93%", "motion": "bends MoO₆ groups"}, {"frequency_cm-1": 432, "symmetry": "Ag", "relative_intensity": null, "raman_active": true, "kinetic_energy": "O 100%", "motion": "bends MoO₆ groups"}, {"frequency_cm-1": 443, "symmetry": "Bg", "relative_intensity": null, "raman_active": true, "kinetic_energy": "O 99%", "motion": "bends MoO₆ groups"}, {"frequency_cm-1": 454, "symmetry": "Ag", "relative_intensity": null, "raman_active": true, "kinetic_energy": "O 100%", "motion": "bends MoO₆ groups"}, {"frequency_cm-1": 455, "symmetry": "Bu (⊥ b)", "relative_intensity": 9, "raman_active": false, "kinetic_energy": "O 80%, Mo 16%", "motion": "bends MoO₆ groups"}, {"frequency_cm-1": 496, "symmetry": "Bg", "relative_intensity": null, "raman_active": true, "kinetic_energy": "O 100%", "motion": "bends MoO₆ groups"}, {"frequency_cm-1": 519, "symmetry": "Ag", "relative_intensity": null, "raman_active": true, "kinetic_energy": "O 100%", "motion": "stretches Mo–O antisymmetrically"}, {"frequency_cm-1": 525, "symmetry": "Au (∥ b)", "relative_intensity": 61, "raman_active": false, "kinetic_energy": "O 94%", "motion": "stretches Mo–O antisymmetrically"}, {"frequency_cm-1": 528, "symmetry": "Bu (⊥ b)", "relative_intensity": 31, "raman_active": false, "kinetic_energy": "O 97%", "motion": "stretches La–O"}, {"frequency_cm-1": 542, "symmetry": "Bu (⊥ b)", "relative_intensity": 65, "raman_active": false, "kinetic_energy": "O 90%", "motion": "stretches Mo–O antisymmetrically"}, {"frequency_cm-1": 556, "symmetry": "Au (∥ b)", "relative_intensity": 0, "raman_active": false, "kinetic_energy": "O 89%", "motion": "stretches Mo–O antisymmetrically"}, {"frequency_cm-1": 556, "symmetry": "Ag", "relative_intensity": null, "raman_active": true, "kinetic_energy": "O 100%", "motion": "stretches Mo–O antisymmetrically"}, {"frequency_cm-1": 573, "symmetry": "Bu (⊥ b)", "relative_intensity": 36, "raman_active": false, "kinetic_energy": "O 84%", "motion": "stretches Mo–O antisymmetrically"}, {"frequency_cm-1": 582, "symmetry": "Bg", "relative_intensity": null, "raman_active": true, "kinetic_energy": "O 99%", "motion": "stretches Mo–O antisymmetrically"}, {"frequency_cm-1": 587, "symmetry": "Bg", "relative_intensity": null, "raman_active": true, "kinetic_energy": "O 100%", "motion": "stretches Mo–O antisymmetrically"}, {"frequency_cm-1": 641, "symmetry": "Au (∥ b)", "relative_intensity": 2, "raman_active": false, "kinetic_energy": "O 80%, Mo 20%", "motion": "stretches Mo–O antisymmetrically"}, {"frequency_cm-1": 754, "symmetry": "Ag", "relative_intensity": null, "raman_active": true, "kinetic_energy": "O 100%", "motion": "stretches Mo–O symmetrically"}, {"frequency_cm-1": 756, "symmetry": "Bg", "relative_intensity": null, "raman_active": true, "kinetic_energy": "O 100%", "motion": "stretches Mo–O symmetrically"}]}, "structure": {"cell": {"a": 5.565, "b": 6.258, "c": 9.153, "beta": 122.11}, "sites": [["La", "4e", 0.2842, 0.0862, 0.7507], ["Mo", "2a", 0, 0, 0], ["O", "4e", 0.094, 0.059, 0.2286], ["O", "4e", 0.2082, 0.7357, 0.0747], ["O", "4e", 0.3372, 0.1481, 0.0482]], "relaxed_in": "r²SCAN", "starting_structure": "a calculated one from the Materials Project"}, "ground_state": {"method": "r²SCAN", "program": "dft", "energy_above_hull_meV_per_atom": 92, "magnetic_order": "none"}, "notes_on_the_results": {"notes": ["The second strongest line, at 384 cm⁻¹, is 82% as strong as the strongest, so a small error could make them change places.", "The Born charges, as means over directions and each element's atoms, are 4.27 for La, 6.99 for Mo and −2.59 for O. A line's dipole needn't follow from the mean Born charges, since their principal values run from 3.53 to 5.05 for La and from −4.61 to −1.21 for O.", "The remaining notes are on the crystal's structure and ground state.", "The crystal lies 92 meV per atom above another structure of this formula, one from the Materials Project in space group I4_1/acd."]}, "run_times": {"this_property": ["r²SCAN DFPT Γ-point phonons, permittivity and Born charges with their ground state (18 atoms, 60 k-points, further k-points of its own for the field's response): 69 s on 16 vCPUs (Intel Xeon)."]}}